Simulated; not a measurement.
{"step": "(Cp)* → CHCHCHCHCH*", "abbreviations": {"Cp": "cyclopentadienyl, C5H5"}, "face": "Pt(111)", "about": "Part of a network of reactions for the thermal atomic layer deposition of Pt on itself. The slab was cut from the crystal at rev-vdW-DF2's lattice (a = 3.954 Å), and is 6.8 Å thick, with its lowest 50% of atoms held. In rev-vdW-DF2's tests of this slab with Cl, CO and an adatom, a finer k-mesh than the energies' moved an energy of adsorption by up to 0.02 eV (1.5%), a wider cell (where the site was the same) by 0.03 eV (1.7%), and more held layers by 0.04 eV (2.7%), where the percentages are of those energies' mean size.", "method": "Plane-wave PAW DFT in our DFT code. rev-vdW-DF2 made the structures and vibrations, from starts that learned potentials proposed, and r²SCAN+rVV10, optB88-vdW and RPBE are single points on those structures. optB88-vdW is close kin to rev-vdW-DF2, so their agreement shows little, and RPBE has no dispersion, so it binds large fragments too weakly. A star marks what is adsorbed. Each fragment is alone in its cell on a clean face, where a film that grows is crowded and rough. Energies are electronic, with no zero-point energy unless they say so. The slab is Pt76, with its lowest 38 atoms held, in a cell of 1.29 nm² by 22.5 Å, with a dipole correction. Its k-mesh is 2×2 shifted for structures and 3×3 shifted for energies, which are extrapolated from a Gaussian smearing of 0.2 eV. Each energy had a search for lower electronic states. rev-vdW-DF2's also tested for a magnet, and the other methods have spin only where it found one. Wavenumbers are with the slab held still, so by the reduced mass the stretch of a bond to one of its atoms is too low, by up to about half where that atom is much the lighter. Reactants and products are each at their lowest found, and apart, from runs that aren't among those timed here. Atoms count as bonded within 1.22 times the sum of their covalent radii plus 0.1 Å, and hollows of different stacking aren't told apart.", "search": "The learned potential PET-MAD began 18 scans and 40 guesses with the bonds half made, and refined the lowest, which it also tried at 24 other places. Another learned potential climbed from 32 copies of the lowest tops. DFT tried 1 of the lowest paths, and a lower one may exist. Moves between sites and conformers are taken to be faster than the step. One calculator jumped between all these structures, which is the likely cause of any warning on its trajectory's energy.", "known_errors": ["Against 15 barriers of small molecules on Ru, Rh, Ir and NiAl, derived from measurements (three are those of functionals that match molecular beams, one of them RPBE), the mean absolute error was 0.41 eV (46% of the mean size) in rev-vdW-DF2, 0.50 (55%) in r²SCAN+rVV10, 0.35 (39%) in optB88-vdW and 0.16 (18%) in RPBE. On average rev-vdW-DF2 put the 7 from the gas 0.56 eV (77%) too low, the 5 splittings on the surface 0.29 eV (31%) too low and the 3 recombinations 0.28 eV (22%) too high. In rev-vdW-DF2, 29 differences between them of over 0.2 eV (0.87 on average) were 58% off, and 86% had the right sign. So rev-vdW-DF2 missed our pass mark (0.2 eV and 25%, with differences under 50% off and 85% right in sign). RPBE met it. Trends between faces are barely tested. No measured case had a halogen, a precursor or a large ligand, or was on Mo or a silicide.", "A random 162 steps were searched again on PET-MAD alone, about three times as hard and from another seed. In rev-vdW-DF2 its top was over 0.1 eV lower (about 14% of a typical barrier) in 24, and that much higher in 11. Only 10 of the lower ones were converged saddles that lead to the products, and those were at most 0.5 eV lower.", "As a test of the program alone, VASP made r²SCAN+rVV10 single points on the same structures for 1099 steps of smaller fragments without spin. Its barriers differed from our DFT code's by a mean 0.004 eV (0.6% of their mean size), and by at most 0.03."], "outcome": "The top is a saddle that was converged on DFT's forces, with a negative curvature along its mode. DFT relaxations from its two sides gave the structures before and after it. Those could stop at 0.05 eV/Å, so either may be a shelf and no true minimum.", "top_above_the_reactants_eV": {"rev-vdW-DF2": 1.44, "r²SCAN+rVV10": 1.44, "optB88-vdW": 1.52, "RPBE": 1.54, "range": "0.10 eV, 7% of their mean size (0.08 eV without RPBE)"}, "reaction_energy_eV": {"rev-vdW-DF2": 0.36, "r²SCAN+rVV10": 0.25, "optB88-vdW": 0.42, "RPBE": 0.45, "range": "0.20 eV, 54% of their mean size (0.17 eV without RPBE)", "signs": "agree"}, "rates": {"about": "By transition-state theory, at kT/h over the highest in free energy of the top and the two sides, with no tunnelling, diffusion or count of equivalent paths. Where two fragments meet, a constant is per site, and is to be multiplied by both coverages. The adsorbate's atoms vibrate harmonically on a rigid slab, with imaginary modes and those under 50 cm⁻¹ raised to that, which understates the entropy of what is loosely bound.", "°C": [200, 300, 400], "forward": {"rev-vdW-DF2_zero_point_change_to_the_top_eV": -0.08, "rev-vdW-DF2_prefactor_over_the_top_at_300_°C_per_s": "1.2e+13", "log10_rate_constant_per_s": {"rev-vdW-DF2": [-1.4, 1.2, 3.0], "r²SCAN+rVV10": [-1.5, 1.1, 3.0], "optB88-vdW": [-2.2, 0.5, 2.4], "RPBE": [-2.5, 0.3, 2.2], "range": [1.1, 0.9, 0.8], "range_without_RPBE": [0.8, 0.7, 0.6]}}, "backward": {"rev-vdW-DF2_zero_point_change_to_the_top_eV": -0.03, "rev-vdW-DF2_prefactor_over_the_top_at_300_°C_per_s": "1.5e+13", "log10_rate_constant_per_s": {"rev-vdW-DF2": [2.0, 4.0, 5.4], "r²SCAN+rVV10": [0.8, 3.0, 4.5], "optB88-vdW": [1.8, 3.9, 5.3], "RPBE": [1.9, 3.9, 5.3], "range": [1.2, 1.0, 0.9], "range_without_RPBE": [1.2, 1.0, 0.9]}}}, "in_rev-vdW-DF2": {"apart": {"(Cp)*": "C to 1 Pt (×5)", "CHCHCHCHCH*": "C to 2 Pt (×2); C to 1 Pt (×3)"}, "along_the_path": {"before": {"eV_against_the_top_on_the_structures_mesh": -1.43, "parting_C3–C5_Å": 1.44, "bonded": "C to 1 Pt (×5)"}, "top": {"eV_against_the_top_on_the_structures_mesh": 0.0, "parting_C3–C5_Å": 2.06, "bonded": "C to 1 Pt (×4); C to 2 Pt"}, "after": {"eV_against_the_top_on_the_structures_mesh": -1.06, "parting_C3–C5_Å": 2.86, "bonded": "C to 1 Pt (×3); C to 2 Pt (×2)"}}, "at_the_top": {"bonds_to_the_slab_Å": {"C1–Pt(s)": [2.18], "C3–Pt(s)": [2.15, 2.2], "C5–Pt(s)": [2.0], "C7–Pt(s)": [2.13], "C9–Pt(s)": [2.2]}, "own_bonds_Å": {"C1–C3": 1.47, "C5–C7": 1.46, "C1–C9": 1.43, "C7–C9": 1.48}, "bader_charge_e": 0.02, "bader_charges_e": {"C1": -0.03, "C3": -0.17, "C5": -0.12, "C7": -0.03, "C9": -0.04}, "work_function_eV": {"clean": 5.95, "with_it": 4.92}, "d_band_centre_of_the_bonded_atoms_when_clean_eV": -2.18, "largest_move_of_a_slab_atom_Å": 0.19, "wavenumbers_cm-1": "521i 145 186 193 360 400 479 534 562 599 686 751 794 819 880 915 931 961 1030 1069 1135 1150 1268 1307 1359 3007 3030 3041 3059 3085", "structure_Å": "C1 0.00 0.00 2.05; H2 0.80 -0.57 2.53; C3 0.25 1.41 1.71; H4 0.75 2.06 2.43; C5 -1.72 1.96 1.83; H6 -1.93 2.81 2.49; C7 -2.35 0.66 2.03; H8 -3.17 0.61 2.76; C9 -1.36 -0.43 2.11; H10 -1.64 -1.38 2.58; Pt(s) -0.56 -0.80 0.10; Pt(s) -0.83 2.28 0.07; Pt(s) 1.72 1.11 0.10; Pt(s) -3.16 0.45 0.08"}}, "run_times": ["a search for a fragment's poses with the learned potential PET-MAD (86 atoms): 462 s on 16 vCPUs (AMD EPYC).", "a search for a step's saddles with the learned potential PET-MAD (86 atoms): 992 s on 16 vCPUs (Intel Xeon).", "rev-vdW-DF2 search for a saddle and its ends in our DFT code, with the learned potential PET-MAD choosing the steps (86 atoms): 746 s on 16 vCPUs (Intel Xeon).", "rev-vdW-DF2 relaxation of a slab in our DFT code (76 atoms): 85 s on 16 vCPUs (Intel Xeon).", "rev-vdW-DF2 single point on a slab in our DFT code, with a search for lower electronic states, 3 runs (76 to 86 atoms): 46 to 1,274 s each on 16 vCPUs (AMD EPYC, Intel Xeon).", "r²SCAN+rVV10 single point on a slab in our DFT code, with a search for lower electronic states, 2 runs (76 to 86 atoms): 208 to 438 s each on 16 vCPUs (AMD EPYC, Intel Xeon).", "optB88-vdW single point on a slab in our DFT code, with a search for lower electronic states, 2 runs (76 to 86 atoms): 68 to 71 s each on 16 vCPUs (AMD EPYC).", "RPBE single point on a slab in our DFT code, with a search for lower electronic states, 2 runs (76 to 86 atoms): 78 to 195 s each on 16 vCPUs (AMD EPYC, Intel Xeon).", "searches for saddles and their ends with a learned potential, and not DFT (86 atoms): 9 s on one shared H100.", "rev-vdW-DF2 force constants of an adsorbate by finite differences in our DFT code, 2 runs (86 atoms): 1,396 to 1,850 s each on 16 vCPUs (Intel Xeon)."]}